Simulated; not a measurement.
{"formula": "ThFe2Ge2", "space_group": "I4/mmm", "property": "band gap", "method": {"name": "HSE06, without phonons or spin–orbit coupling", "program": "dft", "known_error": "In our tests HSE06 closed several narrow gaps, of up to 0.3 eV, and an optical one of 0.75 eV. A zero can also be false where the real crystal has a lower symmetry."}, "notes": ["The remaining notes are on the crystal's structure and ground state.", "r²SCAN can give a metal moments that are too large, or that the real one lacks, and can choose the wrong order."], "caution": "The crystal's structure or ground state is in some doubt; see the notes after the results.", "values": {"band_gap_eV": 0.0}, "structure": {"cell": {"a": 4.115, "c": 10.416}, "sites": [["Th", "2a", 0, 0, 0], ["Fe", "4d", 0, 0.5, 0.25], ["Ge", "4e", 0, 0, 0.3741]], "relaxed_in": "r²SCAN", "starting_structure": "a calculated one from the Materials Project"}, "ground_state": {"method": "r²SCAN", "program": "dft", "energy_above_hull_meV_per_atom": 0, "band_gap_eV": 0.0, "band_gap_with_spin_orbit_eV": 0.0, "magnetic_order": "antiferromagnetic"}, "notes_on_the_results": {"notes": ["The remaining notes are on the crystal's structure and ground state.", "In its magnetic order, a distortion strains the crystal by up to 1.7%, which is averaged out in the structure that is given."]}, "run_times": {"this_property": ["HSE06 single point with band energies (10 atoms, 90 k-points, bands at 11 k-points, spin-polarised): 7.5 min on 16 vCPUs (AMD EPYC).", "HSE06 single point (10 atoms, 90 k-points, spin-polarised): 2.6 min on 16 vCPUs (AMD EPYC).", "Together these used 2.7 vCPU-hours."]}}